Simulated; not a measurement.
{"formula": "Sc2Cu6Zn", "space_group": "P-3m1", "property": "relaxed structure and formation energy", "method": {"name": "r²SCAN", "program": "dft", "known_error": "On alloys and other crystals with few anions or none in our tests, it missed measured formation enthalpies by 0.05 eV per atom and volumes by 1.5% on average. Its competing phases and elements may have used any of our builds. Put on one zero, their energies agreed within 0.13 meV per atom in nine of ten, but about one magnetic run in fifty ended in another state."}, "notes": ["A learned potential took the relaxation's first steps, and DFT finished it. No distortion of lower symmetry was looked for, except any that an order of spins or orbitals brings, so the crystal may be unstable against one.", "The hull is built from a list of measured and predicted phases of these elements, in the same method. Most of those were relaxed by a learned potential and then loosely by DFT, which in a few left the potential's cell as it was.", "In our tests the cohesive energies of 22 transition metals missed by 0.4 eV per atom on average, and a compound carries its elements' errors in proportion.", "The states at the Fermi level are averaged over about 0.1 eV.", "The formation energy is relative to hcp Sc (ferromagnetic in r²SCAN, unlike the real metal; the moments lower that metal by about 40 meV per Sc atom), fcc Cu and hcp Zn.", "Our list of phases has no other structure of this formula, so none was compared."], "structure": {"cell": {"a": 5.168, "c": 5.568}, "sites": [["Sc", "2d", "1/3", "2/3", 0.1458], ["Cu", "6i", 0.1766, 0.8234, 0.6651], ["Zn", "1a", 0, 0, 0]], "relaxed_in": "r²SCAN", "before_relaxation": {"source": "a calculated one from the Alexandria database", "space_group": "P-3m1", "cell": {"a": 5.252, "c": 5.574}, "sites": [["Sc", "2d", "1/3", "2/3", 0.1461], ["Cu", "6i", 0.1774, 0.8226, 0.6663], ["Zn", "1a", 0, 0, 0]]}}, "values": {"formation_energy_eV_per_atom": -0.174, "energy_above_hull_meV_per_atom": 69, "cohesive_energy_eV_per_atom": 3.83, "band_gap_eV": 0.0, "states_at_fermi_level_per_eV_per_atom": 0.49, "unenhanced_sommerfeld_coefficient_mJ_per_K2_per_mol_of_atoms": 1.14, "density_g_per_cm3": 6.92, "volume_Å3_per_atom": 14.31, "magnetic_order": "none", "dimensions_of_bonding": 3, "is_polar": false, "nearest_neighbours_Å": {"Cu–Cu": 2.42, "Cu–Zn": 2.44, "Sc–Cu": 2.79}, "neighbours": {"Sc": "12 Cu (6 at 2.79, 3 at 3.02 and 3 at 3.21 Å), 3 Zn at 3.09 Å and 3 Sc at 3.40 Å", "Cu": "6 Cu (2 at 2.42, 2 at 2.43 and 2 at 2.74 Å), 1 Zn at 2.44 Å and 4 Sc (2 at 2.79, 1 at 3.02 and 1 at 3.21 Å)", "Zn": "6 Cu at 2.44 Å and 6 Sc at 3.09 Å [icosahedron]"}, "lowest_mixture_of_other_formulas": [{"formula": "Sc2Cu7", "space_group": "C2/m", "share_of_atoms": 0.6, "formation_energy_eV_per_atom": -0.219, "structure_is_from": "our own calculations"}, {"formula": "Sc2Cu7Zn3", "space_group": "Cm", "share_of_atoms": 0.267, "formation_energy_eV_per_atom": -0.251, "structure_is_from": "our own calculations"}, {"formula": "ScCuZn", "space_group": "P-62m", "share_of_atoms": 0.133, "formation_energy_eV_per_atom": -0.338, "structure_is_from": "OQMD"}], "energy_above_that_mixture_meV_per_atom": 69}, "notes_on_the_results": {"notes": ["No lower state came from starting with parallel or opposed spins."]}, "run_times": {"relaxation_and_ground_state": ["The learned potential PET-MAD, first guess at the structure, which DFT may not use (9 atoms): 11 s on 4 vCPUs (Intel Xeon).", "r²SCAN single point, 8 runs (9 atoms): from 7 s (100 k-points, spin-polarised) to 40 s (336 k-points, spin-polarised, light settings) on 4 vCPUs, summing to 2.9 min.", "r²SCAN single point, 4 runs (18 atoms, spin-polarised, light settings): from 10 s (192 k-points) to 39 s (168 k-points) on 16 vCPUs, summing to 91 s.", "r²SCAN relaxation, 2 runs (9 atoms): 7 s (900 k-points, 4 steps) and 11 s (448 k-points, 6 steps) on 16 vCPUs.", "r²SCAN single point with band energies (9 atoms, 448 k-points, bands at 195 k-points): 8 s on 16 vCPUs (AMD EPYC).", "Together these used 43 vCPU-minutes."]}}